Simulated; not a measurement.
{"material": "amorphous Al₇₉Sr₂₁ oxide", "family": "amorphous high-κ oxides", "design": {"base": "Al", "second": "Sr", "second_percent": 21, "third": null, "third_percent": 0, "fourth": null, "fourth_percent": 0, "nitrogen": 0}, "nominal_atomic_percent": {"Al": 32.99, "O": 58.25, "Sr": 8.77}, "method": "One cell of this glass, which learned potentials quenched from the melt and DFT then relaxed. One cell's values scatter about the glass's. Springs kept the hot anions from pairing. So fast a quench leaves more disorder than a real glass has, and the composition may really crystallise or unmix. VASP then calculated the cells in r²SCAN+rVV10 at one k-point, without spin. A cell counts as relaxed if no force is over 0.15 eV/Å. A learned potential proposes how the ions follow a strain or a field, and directions in which it slides are pinned. That can leave one cell's modulus a fifth too high. The moduli are Voigt's averages, an upper bound. Neighbours are counted within 1.32 times the cation's usual distance to its three nearest anions, and their means are over the cations. The mean bond length averages each kind of bond's median. The formation energy is from the elements' crystals and molecules, whose runs had their own cutoff and k-meshes, with no correction. The electrons' responses are plain r²SCAN's. The spectrum is of independent electrons on a finer mesh, with the empty bands raised by HSE06's shift. Tauc's line is fitted where α is 30,000 to 200,000 per cm, and no gap is given where it ends well below the cells' lowest transitions. The index is at 633 nm, from ε∞ in a finite field, with that spectrum's dispersion.", "check_against_measurements": {"summary": "Against measurements on dense films and bulk glasses of oxides and oxynitrides, this method's mean error, and its root-mean-square error in a change, were: density 1% low and 5% (45 cases); Young's modulus 18% low and 21% (29 cases); index 1% high and 3% (34 cases); dielectric constant κ 3% low and 37% (76 cases); Tauc gap 13% low and 23% (31 cases, and 1 with no value). Over amorphous materials of all sorts, they were 1% high and 2% for 50 bond lengths, and 1% high and 13% for 53 coordination numbers. No formation energy or thermal conductivity was compared.", "properties": {"density": {"bar": "met", "least_change_taken_as_resolved": "12%"}, "Young's modulus": {"bar": "missed, with an error in a change of 21% (23% among films), against a bar of 11% and 64% for predicting no change", "least_change_taken_as_resolved": "26%"}, "refractive index": {"bar": "missed, with an error in a change of 4.1% among films, against a bar of 3.5% and 19% for predicting no change", "least_change_taken_as_resolved": "7%"}, "dielectric constant κ": {"bar": "missed, with an error in a change of 37% (45% among films), against a bar of 15% and 90% for predicting no change", "least_change_taken_as_resolved": "57%"}, "Tauc gap": {"bar": "missed, with an error in a change of 23%, against a bar of 9% and 39% for predicting no change", "least_change_taken_as_resolved": "26%"}, "mean bond length": {"bar": "missed, with an error in a change of 2.7% among films, against a bar of 2% and 22% for predicting no change", "least_change_taken_as_resolved": "4%"}, "mean coordination number": {"bar": "missed, with an error in a change of 13% (15% among films), against a bar of 10% and 69% for predicting no change", "least_change_taken_as_resolved": "17%"}}}, "atoms_in_the_cell": {"Al": 32, "O": 57, "Sr": 9}, "density_g_per_cm3": 3.379, "youngs_modulus_gpa": 104.54, "mean_coordination": 4.878, "mean_bond_length_angstrom": 2.035, "formation_energy_ev_per_atom": -3.248, "bulk_modulus_gpa": 79.27, "shear_modulus_gpa": 40.83, "failures": [], "structure_from_the_learned_potential": {"cubic_cell_side_angstrom": 10.796, "positions_angstrom": {"Al": [[8.625, 2.567, 9.595], [0.769, 9.479, 8.018], [2.174, 7.241, 9.589], [0.311, 6.115, 7.398], [9.429, 5.082, 9.915], [6.138, 4.338, 9.571], [10.339, 3.286, 4.712], [4.28, 2.917, 5.729], [5.169, 5.239, 7.234], [9.12, 8.362, 8.695], [2.121, 1.363, 8.912], [4.738, 0.233, 5.335], [2.01, 1.917, 3.957], [1.854, 0.096, 5.974], [2.945, 0.934, 0.923], [9.808, 8.74, 5.939], [1.876, 4.591, 5.285], [7.305, 10.575, 9.968], [10.757, 6.8, 1.248], [3.994, 5.631, 0.266], [10.014, 0.498, 4.002], [2.564, 6.861, 2.977], [10.415, 6.224, 4.273], [4.774, 5.241, 4.615], [6.058, 1.726, 0.41], [3.98, 9.606, 2.748], [10.662, 3.25, 8.023], [4.828, 2.127, 2.689], [5.584, 7.066, 2.265], [8.208, 7.643, 0.328], [2.668, 4.425, 8.873], [5.313, 1.346, 8.324]], "O": [[7.844, 8.948, 9.991], [6.073, 10.739, 0.415], [8.972, 2.447, 7.85], [9.742, 0.39, 2.324], [8.414, 8.867, 7.126], [3.787, 0.902, 8.969], [9.227, 1.978, 4.673], [0.813, 6.014, 5.665], [10.545, 7.714, 7.633], [3.02, 5.7, 4.263], [1.819, 5.941, 8.323], [2.854, 8.48, 3.538], [5.661, 4.161, 5.86], [6.684, 5.269, 8.12], [3.275, 10.041, 1.184], [3.891, 6.515, 1.825], [9.329, 7.338, 4.976], [6.534, 2.237, 2.093], [6.915, 6.92, 1.172], [6.053, 2.488, 9.505], [10.028, 5.261, 0.819], [2.574, 4.665, 10.64], [1.181, 7.428, 0.201], [5.25, 1.623, 6.552], [4.523, 0.473, 3.462], [4.412, 3.329, 3.91], [6.29, 10.282, 5.175], [1.63, 1.112, 10.572], [3.008, 1.65, 5.386], [9.501, 4.724, 4.126], [0.738, 9.379, 6.175], [8.159, 1.199, 10.506], [10.243, 3.261, 9.859], [2.233, 1.709, 2.303], [5.999, 5.953, 3.576], [1.324, 0.431, 7.671], [9.198, 10.023, 4.857], [3.177, 4.18, 6.354], [10.248, 9.695, 9.153], [4.352, 1.984, 0.958], [3.437, 10.048, 5.957], [1.188, 3.509, 3.97], [9.993, 4.997, 8.128], [8.973, 6.818, 9.729], [4.402, 4.449, 8.619], [5.516, 8.724, 2.786], [0.757, 6.536, 2.875], [0.889, 0.706, 4.565], [1.658, 3.028, 8.5], [9.519, 8.023, 1.418], [2.23, 8.709, 8.621], [7.907, 4.122, 10.165], [4.892, 6.548, 6.096], [5.495, 4.764, 0.35], [3.871, 7.003, 9.954], [0.267, 3.544, 6.291], [6.409, 10.785, 8.477]], "Sr": [[7.566, 4.574, 1.972], [2.817, 7.806, 6.051], [7.31, 10.603, 2.754], [0.157, 9.996, 0.687], [6.813, 8.0, 5.317], [8.08, 4.306, 6.444], [7.977, 0.47, 6.569], [0.879, 3.33, 0.994], [4.431, 9.374, 9.809]]}}, "structure_relaxed_by_dft": {"cubic_cell_side_angstrom": 10.8, "positions_angstrom": {"Al": [[8.764, 2.509, 9.622], [0.782, 9.416, 8.025], [2.249, 7.178, 9.552], [0.334, 6.111, 7.371], [9.458, 5.082, 9.927], [6.229, 4.307, 9.554], [10.356, 3.297, 4.709], [4.24, 2.943, 5.792], [5.316, 5.297, 7.247], [9.077, 8.326, 8.687], [2.112, 1.334, 8.934], [4.684, 0.27, 5.361], [1.949, 1.876, 3.986], [1.825, 0.054, 6.003], [2.808, 0.855, 0.982], [9.8, 8.694, 5.975], [1.858, 4.595, 5.305], [7.321, 10.631, 9.98], [10.794, 6.855, 1.22], [4.049, 5.592, 0.2], [9.928, 0.531, 4.11], [2.594, 6.836, 2.968], [10.431, 6.241, 4.237], [4.799, 5.256, 4.628], [5.774, 1.874, 0.433], [4.0, 9.594, 2.757], [10.714, 3.276, 8.027], [4.754, 2.162, 2.754], [5.595, 7.046, 2.252], [8.209, 7.649, 0.333], [2.759, 4.391, 8.66], [5.301, 1.34, 8.35]], "O": [[7.809, 8.97, 10.036], [6.109, 0.139, 0.41], [9.042, 2.469, 7.86], [9.535, 0.533, 2.451], [8.351, 8.799, 7.127], [3.792, 0.928, 9.052], [9.189, 2.029, 4.808], [0.813, 6.04, 5.628], [10.512, 7.688, 7.595], [3.04, 5.693, 4.293], [1.884, 5.943, 8.226], [2.914, 8.444, 3.545], [5.649, 4.173, 5.876], [6.821, 5.252, 8.132], [3.361, 10.027, 1.177], [3.912, 6.452, 1.798], [9.324, 7.334, 4.944], [6.403, 2.325, 2.075], [6.936, 6.878, 1.172], [6.077, 2.457, 9.544], [10.031, 5.301, 0.833], [2.659, 4.649, 10.467], [1.251, 7.299, 0.148], [5.197, 1.647, 6.603], [4.484, 0.487, 3.463], [4.351, 3.353, 3.967], [6.264, 10.373, 5.177], [1.567, 1.074, 10.572], [3.011, 1.625, 5.379], [9.526, 4.726, 4.093], [0.738, 9.342, 6.179], [8.566, 0.974, 10.334], [10.334, 3.299, 9.881], [1.984, 1.546, 2.335], [6.01, 5.947, 3.569], [1.343, 0.374, 7.703], [9.175, 10.017, 4.94], [3.097, 4.154, 6.452], [10.226, 9.643, 9.088], [4.126, 2.043, 1.061], [3.417, 10.035, 5.961], [1.21, 3.504, 3.979], [10.041, 5.01, 8.155], [8.941, 6.809, 9.731], [4.523, 4.427, 8.56], [5.543, 8.721, 2.757], [0.785, 6.548, 2.852], [0.802, 0.741, 4.678], [1.686, 2.986, 8.465], [9.555, 8.081, 1.367], [2.263, 8.66, 8.6], [7.969, 4.04, 10.186], [4.957, 6.574, 6.101], [5.529, 4.677, 0.324], [3.964, 6.988, 9.917], [0.281, 3.618, 6.285], [6.386, 10.782, 8.498]], "Sr": [[7.612, 4.563, 1.978], [2.837, 7.779, 6.062], [7.2, 10.734, 2.786], [10.516, 10.334, 0.574], [6.844, 8.071, 5.235], [8.153, 4.281, 6.406], [7.978, 0.448, 6.649], [1.023, 3.456, 0.961], [4.458, 9.371, 9.837]]}}, "run_times": ["melt and quench on the learned potential PET-MAD-S 1.6 (with VASP's single points, to correct its pressure), 6 runs (98 to 103 atoms): 5,822 to 6,178 s each on 4 vCPUs (AMD EPYC).", "r²SCAN+rVV10 relaxation in VASP, 6 runs (98 to 103 atoms): 201 to 1,181 s each on 16 vCPUs (AMD EPYC, Intel Xeon).", "r²SCAN response to a field in VASP, 4 runs (103 atoms): 605 to 1,224 s each on 16 vCPUs (AMD EPYC, Intel Xeon).", "r²SCAN+rVV10 force constants in VASP, 4 runs (103 atoms): 427 to 936 s each on 16 vCPUs (AMD EPYC, Intel Xeon).", "r²SCAN+rVV10 elastic constants in VASP, 6 runs (98 to 103 atoms): 649 to 1,147 s each on 16 vCPUs (AMD EPYC, Intel Xeon).", "HSE06 levels in VASP, 4 runs (103 atoms): 147 to 230 s each on 16 vCPUs (Intel Xeon).", "r²SCAN optical spectrum in VASP, 4 runs (103 atoms): 322 to 687 s each on 16 vCPUs (AMD EPYC, Intel Xeon)."]}